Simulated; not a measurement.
{"material": "amorphous In₃₈Zn₃₀Sn₂₃Hf₉ oxide", "family": "amorphous oxide semiconductors", "design": {"base": "In", "second": "Zn", "second_percent": 30, "third": "Sn", "third_percent": 23, "fourth": "Hf", "fourth_percent": 9}, "nominal_atomic_percent": {"Hf": 3.59, "In": 15.14, "O": 60.16, "Sn": 9.16, "Zn": 11.95}, "method": "The learned potential PET-MAD-S 1.6 cooled 6 melts of about 101 atoms (starting temperature 3600 to 4200 K) at 79 to 240 K/ps, with its pressure corrected to DFT's, to 45% of their starting temperature, and then to 300 K in a few ps. r²SCAN+rVV10 then relaxed each glass's atoms and volume at 0 K. Springs kept the hot anions from pairing. So fast a quench leaves more disorder than a real glass has, and the composition may really crystallise or unmix. VASP then calculated the cells in r²SCAN+rVV10 at one k-point, without spin. A cell counts as relaxed if no force is over 0.15 eV/Å. A learned potential proposes how the ions follow a strain or a field, and directions in which it slides are pinned. That can leave one cell's modulus a fifth too high. The moduli are Voigt's averages, an upper bound. Neighbours are counted within 1.32 times the cation's usual distance to its three nearest anions, and their means are over the cations. The mean bond length averages each kind of bond's median. The formation energy is from the elements' crystals and molecules, whose runs had their own cutoff and k-meshes, with no correction. The electrons' responses are plain r²SCAN's. ε∞ is from our DFT code, by perturbation theory on a 3×3×3 mesh, with the cells as VASP had relaxed them. The ions' part of κ is VASP's, with Born charges from a finite field at one k-point. The spectrum is VASP's, of independent electrons on a 3×3×3 mesh, with the empty bands raised by HSE06's shift. Tauc's line is fitted where α is 30,000 to 200,000 per cm, and no gap is given where it ends well below the cells' lowest transitions. The index is at 633 nm, from our DFT code's ε∞, with that spectrum's dispersion.", "check_against_measurements": {"summary": "Against measurements on dense films and bulk glasses of oxides and oxynitrides, this method's mean error, and its root-mean-square error in a change, were: density 1% low and 5% (45 cases); Young's modulus 18% low and 21% (29 cases); index 1% high and 3% (34 cases); dielectric constant κ 3% low and 37% (76 cases); Tauc gap 13% low and 23% (31 cases, and 1 with no value). Over amorphous materials of all sorts, they were 1% high and 2% for 50 bond lengths, and 1% high and 13% for 53 coordination numbers. No formation energy or thermal conductivity was compared. Those cases had ε∞ from VASP's finite field at one k-point, so the index and κ with our DFT code's ε∞ haven't been compared with measurements.", "properties": {"density": {"bar": "met", "least_change_taken_as_resolved": "12%"}, "Young's modulus": {"bar": "missed, with an error in a change of 21% (23% among films), against a bar of 11% and 64% for predicting no change", "least_change_taken_as_resolved": "26%"}, "refractive index": {"bar": "missed, with an error in a change of 4.1% among films, against a bar of 3.5% and 19% for predicting no change", "least_change_taken_as_resolved": "7%"}, "dielectric constant κ": {"bar": "missed, with an error in a change of 37% (45% among films), against a bar of 15% and 90% for predicting no change", "least_change_taken_as_resolved": "57%"}, "mean bond length": {"bar": "missed, with an error in a change of 2.7% among films, against a bar of 2% and 22% for predicting no change", "least_change_taken_as_resolved": "4%"}, "mean coordination number": {"bar": "missed, with an error in a change of 13% (15% among films), against a bar of 10% and 69% for predicting no change", "least_change_taken_as_resolved": "17%"}}}, "density_g_per_cm3": {"mean": 6.783, "standard_error": 0.056, "cells": 6}, "youngs_modulus_gpa": {"mean": 108.16, "standard_error": 6.928, "cells": 6}, "refractive_index": {"mean": 2.139, "standard_error": 0.012, "cells": 4}, "static_dielectric_constant": {"mean": 16.705, "standard_error": 1.06, "cells": 4}, "mean_coordination": {"mean": 5.39, "standard_error": 0.06, "cells": 6}, "mean_bond_length_angstrom": {"mean": 2.094, "standard_error": 0.003, "cells": 6}, "formation_energy_ev_per_atom": {"mean": -1.923, "standard_error": 0.015, "cells": 6}, "reuss_lower_bound_on_youngs_modulus_gpa": 99.381, "neighbours": {"Hf": {"O": {"number": 5.955, "median_distance_angstrom": 2.088}}, "In": {"O": {"number": 5.63, "median_distance_angstrom": 2.165}}, "O": {"Hf": {"number": 0.36, "median_distance_angstrom": 2.088}, "In": {"number": 1.423, "median_distance_angstrom": 2.165}, "Sn": {"number": 0.863, "median_distance_angstrom": 2.052}, "Zn": {"number": 0.923, "median_distance_angstrom": 2.026}}, "Sn": {"O": {"number": 5.709, "median_distance_angstrom": 2.052}}, "Zn": {"O": {"number": 4.667, "median_distance_angstrom": 2.026}}}, "notes_on_the_results": {"remarks": ["1 of the 6 melts showed Bragg peaks at first, and ended amorphous only when cooled again, faster.", "HSE06's highest filled and lowest empty levels at Γ, which may be a defect's, lie 2.39, 2.27, 2.35, 2.41 eV apart in the cells. It puts the six levels on each side of the gap 1.16 eV further apart, on average, than r²SCAN does.", "No Tauc gap is given, since the fitted line ends below the cells' lowest transitions.", "The cells' own indices are 2.157, 2.102, 2.148, 2.147, and those cells' mean density is 6.822 g/cm³."]}, "run_times": ["r²SCAN response to a field in our DFT code, 4 runs (98 to 103 atoms): 32 to 36 s each on one H100."]}